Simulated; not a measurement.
{"material": "V(110) on Ti-ended Ti₂SC(0001) (211 MAX structure)", "family": "metal films on conducting carbides and nitrides", "design": {"metal": "V(110)", "substrate": "Ti2SC(0001):Ti"}, "interface": "V(110) on Ti-ended Ti₂SC(0001) (211 MAX structure)", "metal_structure": "bcc", "model": "A clean film on a clean face, at 0 K. It is strained to a common cell with at least six of its atoms to a layer, and never to a smaller one or a multiple of that, even where the two lattices match, so it usually meets the face at many different sites. The work of adhesion is the work to part them, or twice the metal's surface energy if that is less. The contact angle follows from it by the Young–Dupré equation.", "method": "r²SCAN+rVV10 with PAW at 450 eV, in the DFT code. The learned potential PET-MAD searched for the face's reconstruction and the film's placing, and DFT relaxed the lowest that it found, with the ceramic's lower half held and the film's outer layers rigid. There is no dipole correction. Each material's crystal and surface energy, and an insulator's band edges, were calculated once beforehand, and aren't among this design's timed runs.", "check_against_measurements": {"summary": "The work of adhesion was compared with published wetting, mostly read at second hand (Samsonov 1980, Xiao 1996, Nicholas 1998, Frage 2002, and others). Nearly all is of liquid drops, whose works were divided by 0.78, the median ratio of the liquids' measured tensions to the calculated surface energies. Only six pairs on these crystals were scored, too few for a verdict. Changes between Ag, Cu, Co and Ni on TiN were 0.89 J/m² off, against 1.68 for predicting none. The one change of substrate was 2.7 J/m² off, against a single doubtful angle for Co on ZrN, so the least change is supported only for a change of metal. On TiN and TiC, Ag, Cu, Co and Sn came out 0.5 to 1.2 J/m² too high. Pairs that reacted in the laboratory or were disputed were left out, though some are allowed here, such as Co on TiC. The angle was not scored, and the height is unchecked. Those six are all on the rock salt structure. Two that were found later, Cu on Mo₂C and Ag on Ti₂SnC, were missed by 0.1 and 0.2 J/m². The second was calculated to wet fully, so its value is just twice silver's surface energy. The other structures are unchecked, as are films of Sb, Bi and compounds.", "properties": {"work of adhesion": {"bar": "missed, with an error in a change of 1.30 J/m² where at most 0.45 was allowed, on 4 independent changes where 8 were needed", "least_change_taken_as_resolved": "1.5 J/m²"}}}, "warnings": ["This face's ending names its highest atoms, or an ionic crystal's highest cation, which needn't make up its whole outer plane."], "work_of_adhesion_J_per_m2": 4.33, "work_to_part_J_per_m2": 4.33, "work_to_part_before_sides_relax_J_per_m2": 4.53, "work_to_part_by_PET_MAD_J_per_m2": 4.08, "given_back_as_sides_relax_J_per_m2": {"film": 0.14, "ceramic": 0.07}, "contact_angle_degrees": 61, "metal_surface_energy_J_per_m2": 2.92, "ceramic_surface_energy_mean_of_both_faces_J_per_m2": 2.76, "first_layer_above_highest_ceramic_atom_angstrom": 2.41, "first_layer_to_nearest_ceramic_atom": {"V–S": {"least_angstrom": 6.46, "mean_angstrom": 6.48, "film_atoms": 11, "film_atoms_near_the_least": 11, "near_means_within_angstrom": 0.35}, "V–Ti": {"least_angstrom": 2.61, "mean_angstrom": 2.75, "film_atoms": 11, "film_atoms_near_the_least": 11, "near_means_within_angstrom": 0.35}, "V–C": {"least_angstrom": 3.47, "mean_angstrom": 3.7, "film_atoms": 11, "film_atoms_near_the_least": 8, "near_means_within_angstrom": 0.35}}, "in_the_top_angstrom_of_a_cell_of_the_bare_face": "1 Ti", "area_angstrom2": 70.7, "film_principal_strains": [0.0465, -0.0186], "angle_as_laid_between_film_shortest_in_plane_bond_and_face_shortest_repeat_degrees": 10.9, "k_mesh": [4, 3, 1], "crystals": ["Ti₂SC is indexed in P63/mmc, with a = 3.195 Å, c = 11.201 Å, as DFT relaxed it. It started from the Crystallography Open Database's entry 9008971, which PET-MAD relaxed first."], "structure_relaxed_by_PET_MAD": {"cell_angstrom": [[-3.195, 5.535, 0.0], [-9.586, -5.535, 0.0], [0.0, 0.0, 29.249]], "elements": ["S", "S", "S", "S", "S", "S", "S", "S", "Ti", "Ti", "Ti", "Ti", "Ti", "Ti", "Ti", "Ti", "C", "C", "C", "C", "C", "C", "C", "C", "Ti", "Ti", "Ti", "Ti", "Ti", "Ti", "Ti", "Ti", "S", "S", "S", "S", "S", "S", "S", "S", "Ti", "Ti", "Ti", "Ti", "Ti", "Ti", "Ti", "Ti", "C", "C", "C", "C", "C", "C", "C", "C", "Ti", "Ti", "Ti", "Ti", "Ti", "Ti", "Ti", "Ti", "V", "V", "V", "V", "V", "V", "V", "V", "V", "V", "V", "V", "V", "V", "V", "V", "V", "V", "V", "V", "V", "V", "V", "V", "V", "V", "V", "V", "V", "V", "V", "V", "V", "V", "V", "V", "V", "V", "V", "V", "V", "V", "V", "V"], "positions_angstrom": [[-6.391, -1.845, 5.5], [-9.587, -1.845, 5.5], [-1.598, 0.922, 5.5], [-4.794, 0.922, 5.5], [-7.989, 0.922, 5.5], [-7.989, -4.612, 5.5], [-3.196, 3.69, 5.5], [-3.196, -1.845, 5.5], [-7.99, -0.922, 7.004], [-11.185, -0.922, 7.004], [-3.196, 1.845, 7.004], [-6.392, 1.845, 7.004], [-6.392, -3.69, 7.004], [-9.587, -3.69, 7.004], [-1.599, -0.922, 7.004], [-4.794, -0.922, 7.004], [-4.794, -2.767, 8.258], [-7.989, -2.767, 8.258], [-0.0, 0.0, 8.258], [-3.196, 0.0, 8.258], [-6.391, 0.0, 8.258], [-9.587, 0.0, 8.258], [-1.598, 2.768, 8.258], [-4.794, 2.768, 8.258], [-6.391, -1.845, 9.351], [-9.586, -1.845, 9.351], [-1.598, 0.922, 9.351], [-4.793, 0.922, 9.351], [-7.989, 0.922, 9.351], [-7.989, -4.612, 9.351], [-3.195, 3.69, 9.351], [-3.195, -1.845, 9.351], [-7.989, -0.925, 11.052], [-11.187, -0.927, 11.059], [-3.195, 1.843, 11.059], [-6.391, 1.846, 11.057], [-6.395, -3.694, 11.055], [-9.589, -3.696, 11.055], [-1.599, -0.926, 11.061], [-4.793, -0.922, 11.055], [-6.394, -1.853, 12.752], [-9.582, -1.848, 12.757], [-1.596, 0.911, 12.773], [-4.794, 0.927, 12.764], [-7.988, 0.923, 12.749], [-11.194, 0.914, 12.761], [-3.201, 3.69, 12.771], [-6.396, 3.69, 12.767], [-8.009, 2.757, 13.877], [-7.98, -2.763, 13.88], [-3.208, 5.522, 13.902], [-3.211, 0.01, 13.901], [-6.386, 0.007, 13.87], [-9.587, -0.018, 13.87], [-1.577, 2.769, 13.883], [-4.803, 2.756, 13.899], [-7.956, -0.895, 14.998], [-11.179, -0.916, 15.031], [-3.17, 1.884, 15.005], [-6.429, 1.846, 15.015], [-9.603, 1.794, 15.004], [-9.538, -3.688, 15.007], [-4.838, 4.578, 15.018], [-4.822, -0.94, 15.002], [-13.862, -0.279, 17.494], [-16.116, 0.873, 17.466], [-16.806, -1.584, 17.466], [-17.925, 2.558, 17.397], [-18.927, 0.014, 17.376], [-19.884, -2.35, 17.364], [-20.972, 1.567, 17.379], [-22.038, -0.842, 17.39], [-22.892, -3.286, 17.535], [-23.992, 0.77, 17.372], [-15.337, 3.595, 17.417], [-12.602, 0.125, 19.501], [-14.625, 1.62, 19.532], [-15.472, -0.949, 19.527], [-16.653, 3.09, 19.496], [-17.507, 0.55, 19.492], [-18.388, -1.928, 19.491], [-19.552, 2.06, 19.481], [-20.438, -0.411, 19.477], [-21.309, -2.884, 19.502], [-22.456, 1.148, 19.476], [-23.328, -1.347, 19.488], [-14.036, -0.403, 21.645], [-16.069, 1.107, 21.645], [-16.941, -1.409, 21.645], [-18.103, 2.616, 21.645], [-18.974, 0.1, 21.645], [-19.846, -2.416, 21.645], [-21.008, 1.61, 21.645], [-21.879, -0.906, 21.645], [-22.75, -3.422, 21.645], [-23.912, 0.603, 21.645], [-15.198, 3.622, 21.645], [-12.583, 0.1, 23.749], [-14.617, 1.61, 23.749], [-15.488, -0.906, 23.749], [-16.65, 3.119, 23.749], [-17.522, 0.604, 23.749], [-18.393, -1.912, 23.749], [-19.555, 2.113, 23.749], [-20.427, -0.403, 23.749], [-21.298, -2.919, 23.749], [-22.46, 1.107, 23.749], [-23.332, -1.409, 23.749]]}, "structure_relaxed_by_DFT": {"cell_angstrom": [[-3.195, 5.535, 0.0], [-9.586, -5.535, 0.0], [0.0, 0.0, 29.249]], "elements": ["S", "S", "S", "S", "S", "S", "S", "S", "Ti", "Ti", "Ti", "Ti", "Ti", "Ti", "Ti", "Ti", "C", "C", "C", "C", "C", "C", "C", "C", "Ti", "Ti", "Ti", "Ti", "Ti", "Ti", "Ti", "Ti", "S", "S", "S", "S", "S", "S", "S", "S", "Ti", "Ti", "Ti", "Ti", "Ti", "Ti", "Ti", "Ti", "C", "C", "C", "C", "C", "C", "C", "C", "Ti", "Ti", "Ti", "Ti", "Ti", "Ti", "Ti", "Ti", "V", "V", "V", "V", "V", "V", "V", "V", "V", "V", "V", "V", "V", "V", "V", "V", "V", "V", "V", "V", "V", "V", "V", "V", "V", "V", "V", "V", "V", "V", "V", "V", "V", "V", "V", "V", "V", "V", "V", "V", "V", "V", "V", "V"], "positions_angstrom": [[-6.391, -1.845, 5.5], [-9.587, -1.845, 5.5], [-1.598, 0.922, 5.5], [-4.794, 0.922, 5.5], [-7.989, 0.922, 5.5], [-7.989, -4.612, 5.5], [-3.196, 3.69, 5.5], [-3.196, -1.845, 5.5], [-7.99, -0.922, 7.004], [-11.185, -0.922, 7.004], [-3.196, 1.845, 7.004], [-6.392, 1.845, 7.004], [-6.392, -3.69, 7.004], [-9.587, -3.69, 7.004], [-1.599, -0.922, 7.004], [-4.794, -0.922, 7.004], [-4.794, -2.767, 8.258], [-7.989, -2.767, 8.258], [-0.0, 0.0, 8.258], [-3.196, 0.0, 8.258], [-6.391, 0.0, 8.258], [-9.587, 0.0, 8.258], [-1.598, 2.768, 8.258], [-4.794, 2.768, 8.258], [-6.391, -1.845, 9.351], [-9.586, -1.845, 9.351], [-1.598, 0.922, 9.351], [-4.793, 0.922, 9.351], [-7.989, 0.922, 9.351], [-7.989, -4.612, 9.351], [-3.195, 3.69, 9.351], [-3.195, -1.845, 9.351], [-7.987, -0.924, 11.042], [-11.185, -0.927, 11.052], [-3.193, 1.844, 11.052], [-6.39, 1.846, 11.05], [-6.393, -3.694, 11.047], [-9.585, -3.695, 11.048], [-1.598, -0.926, 11.057], [-4.793, -0.923, 11.046], [-6.392, -1.852, 12.735], [-9.58, -1.851, 12.733], [-1.593, 0.917, 12.744], [-4.794, 0.922, 12.741], [-7.986, 0.919, 12.731], [-11.182, 0.911, 12.734], [-3.194, 3.688, 12.746], [-6.39, 3.688, 12.74], [-8.006, 2.753, 13.844], [-7.972, -2.767, 13.857], [-3.198, 5.524, 13.863], [-3.199, 0.009, 13.869], [-6.382, 0.003, 13.869], [-9.582, -0.02, 13.845], [-1.579, 2.769, 13.864], [-4.804, 2.758, 13.882], [-7.968, -0.906, 14.968], [-11.172, -0.926, 14.984], [-3.176, 1.863, 14.963], [-6.425, 1.851, 14.964], [-9.599, 1.794, 14.975], [-9.545, -3.692, 14.959], [-4.814, 4.593, 14.978], [-4.8, -0.946, 14.956], [-13.888, -0.295, 17.466], [-16.073, 0.92, 17.449], [-16.812, -1.547, 17.435], [-17.96, 2.593, 17.351], [-18.934, -0.002, 17.328], [-19.889, -2.354, 17.356], [-20.958, 1.594, 17.369], [-22.019, -0.82, 17.382], [-22.845, -3.278, 17.486], [-23.983, 0.764, 17.331], [-15.313, 3.559, 17.396], [-12.582, 0.12, 19.426], [-14.633, 1.607, 19.464], [-15.481, -0.916, 19.46], [-16.668, 3.09, 19.419], [-17.546, 0.558, 19.425], [-18.394, -1.915, 19.442], [-19.564, 2.086, 19.409], [-20.442, -0.415, 19.416], [-21.307, -2.887, 19.449], [-22.454, 1.164, 19.414], [-23.33, -1.372, 19.424], [-14.043, -0.403, 21.495], [-16.077, 1.106, 21.495], [-16.948, -1.409, 21.495], [-18.11, 2.616, 21.495], [-18.982, 0.1, 21.495], [-19.853, -2.416, 21.495], [-21.015, 1.61, 21.495], [-21.887, -0.906, 21.495], [-22.758, -3.422, 21.495], [-23.92, 0.603, 21.495], [-15.205, 3.622, 21.495], [-12.591, 0.1, 23.6], [-14.624, 1.61, 23.6], [-15.496, -0.906, 23.6], [-16.658, 3.119, 23.6], [-17.529, 0.603, 23.6], [-18.401, -1.912, 23.6], [-19.563, 2.113, 23.6], [-20.434, -0.403, 23.6], [-21.306, -2.919, 23.6], [-22.468, 1.106, 23.6], [-23.339, -1.409, 23.6]]}, "run_times": ["search of a film's placings with PET-MAD (108 atoms): 34 s on 16 vCPUs (AMD EPYC).", "r²SCAN+rVV10 relaxation of a slab, 5 runs (44 to 108 atoms): 35 to 438 s each on 16 vCPUs (AMD EPYC, Intel Xeon)."]}